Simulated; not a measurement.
{"title": "Diffusion of Sn through RuTi, by Ru vacancies", "series": ["Guests in RuTi, on the Ru site", "Sn in intermetallic compounds, on a host atom's site"], "method": "Plane-wave PAW DFT in our DFT code, in a neutral periodic cell of the ideal crystal, of fixed size, at 0 K, with no zero-point energy or spin–orbit coupling. The learned potential PET-OMat-S 1.0 proposed starting structures, and gives none of the values. r²SCAN relaxed them with quicker settings: a 2×2×2 k-mesh, a smearing of 0.2 eV, coarser grids, larger cores for a host's late metals, and plane waves that fade out around 390 eV. r²SCAN's energies are single points at those structures, on a 5×5×5 mesh (interpolated from a coarser one) with that cutoff at 450 eV and a search for lower electronic and magnetic states, and are extrapolated from a smearing of 0.1 eV to none. PBEsol, RPBE and optB86b-vdW gave single points on the coarse mesh, with spin only where r²SCAN has moments and with those structures stretched to each one's own lattice, and take r²SCAN's correction for the mesh.", "search": "The potential found 6 forms and tried 28 paths between them. r²SCAN then made 9 relaxations, screened the saddles that could matter by single points, and made 7 climbing-image elastic bands, from bent starts. No saddle's vibrations were calculated. The search allows one vacancy, within 5.6 Å of the guest, and at most one host atom on a wrong site, so it leaves out clusters of vacancies. This is diffusion through the perfect lattice, while in a real film grain boundaries are often much faster.", "definitions": "The migration barrier is the highest saddle of the lowest path found on which the guest can travel without end, over the defect's lowest form. The pair has to travel as a whole, so the vacancy must also get round the guest, or leave it and come back. A binding energy is positive where the two attract. The activation energies are the highest saddle over the lone guest on its site, with and without the cost of making the vacancy, and hold at low temperature while few guests are paired. But where a vacancy costs less than the binding energy, most guests on these sites are paired in equilibrium, so the one with equilibrium vacancies counts from the pair, and equals the migration barrier. Clusters aren't allowed for. A guest that prefers another sort of site has to pay that difference too. A removed host atom goes to a reservoir at either of two limits. Each is where the host meets that pure element (hexagonal close-packed Ru; hexagonal close-packed Ti) or, if that comes first, where the other element's vacancies cost nothing. Each method has its own limits, which are named as in r²SCAN. These are outer bounds, which ignore antisites, the host's other compounds and any that the guest would form. A relaxation volume is by how much the defect would swell a free crystal, and directions are on the conventional cell's three axes.", "known_errors": "Against measurements, the main method's activation energies with equilibrium vacancies, taken at a pure element's chemical potential or midway between the two and not at these records' narrower limits, were 51% off on average (2.25 eV, and at worst 101% too high, for Mo in MoSi₂) for 10 cases in TiC, ZrC, NbC, NiAl, MoSi₂, TiSi₂, CoSi₂ and TiN, and 9 were too high. That misses our mark for the values. The other functionals erred alike. The cell's size and the search's limits explain a part. The rest, which wasn't tested, is probably that real samples are off stoichiometry, and diffuse by clusters of defects or along boundaries. So diffusion in a real film may be many decades faster. The barrier wasn't checked apart from the other terms. In tests, a final mesh 1.6 times as dense moved 9 barriers by 0.01 eV on average (0.4% of their size, and 0.03 eV at most), and 21 vacancies' formation energies by 0.03 eV on average (1.4% of their size, and 0.13 eV at most). Cells of twice the size moved 14 barriers by 0.09 eV on average (3.0% of their size, and 0.39 eV at most), and 12 vacancies' formation energies by 0.07 eV on average (2.3% of their size, and 0.29 eV at most). VASP in our DFT code's place moved 7 barriers by 0.01 eV on average (0.3% of their size, and 0.02 eV at most), and 4 vacancies' formation energies by 0.01 eV on average (0.3% of their size, and 0.02 eV at most). The search can miss a lower path or form. Of 53 routes that a test searched again, twice as hard and with other potentials, 4 ended with a saddle or a resting form over 0.1 eV lower, and 2 with one that much higher, by up to 23% of the barrier. Binding energies are less sure in proportion. The denser mesh moved 7 of them by 0.03 eV on average (9% of their size, and 0.06 eV at most), and the larger cells moved 10 by 0.04 eV (10%, and 0.14 eV at most).", "doubts": ["Some of these results are doubtful; see the notes after them."], "host": {"name": "RuTi", "structure": "CsCl type", "space_group": "Pm-3m (221)", "r²SCAN lattice constants, Å": [3.066, 3.066, 3.066], "r²SCAN bulk modulus, GPa": 229, "supercell": "108 sites, at least 13.01 Å from their images", "formation energy, eV per atom": {"r²SCAN": -0.85, "PBEsol": -0.75, "RPBE": -0.74, "optB86b-vdW": -0.76}, "r²SCAN mean Bader charges, e": {"Ru": -1.45, "Ti": 1.45}, "r²SCAN chemical potentials, in eV from the pure elements'": {"Ru-rich": {"Ru": 0.0, "Ti": -1.7}, "Ti-rich": {"Ru": -1.7, "Ti": 0.0}}}, "values": {"migration barrier, eV": {"r²SCAN": 4.29, "PBEsol": 4.11, "RPBE": 3.87, "optB86b-vdW": 3.96}, "vacancy's formation energy, eV": {"against pure Ru": {"r²SCAN": 2.89, "PBEsol": 2.72, "RPBE": 2.51, "optB86b-vdW": 2.67}, "Ru-rich": {"r²SCAN": 2.89, "PBEsol": 2.72, "RPBE": 2.51, "optB86b-vdW": 2.67}, "Ti-rich": {"r²SCAN": 1.19, "PBEsol": 1.21, "RPBE": 1.03, "optB86b-vdW": 1.14}}, "activation energy with equilibrium vacancies, eV": {"Ru-rich": {"r²SCAN": 7.01, "PBEsol": 6.74, "RPBE": 6.27, "optB86b-vdW": 6.56}, "Ti-rich": {"r²SCAN": 5.31, "PBEsol": 5.23, "RPBE": 4.79, "optB86b-vdW": 5.04}}, "binding energy of the lowest pair, eV": {"r²SCAN": 0.17, "PBEsol": 0.09, "RPBE": 0.1, "optB86b-vdW": 0.07}, "activation energy at a fixed concentration of vacancies, eV": {"r²SCAN": 4.12, "PBEsol": 4.02, "RPBE": 3.77, "optB86b-vdW": 3.89}, "r²SCAN binding energy of a pair 5.31 Å apart, eV": 0.17, "the path's highest hop that moves the guest": {"in which": "the guest moves 1.91 Å", "its top over the lowest pair, eV": {"r²SCAN": 1.48, "PBEsol": 1.37, "RPBE": 1.27, "optB86b-vdW": 1.29}}, "directions": "That barrier is for travel in all three dimensions.", "agreement": "r²SCAN, PBEsol, RPBE and optB86b-vdW put the migration barrier from 3.87 to 4.29 eV, a spread of 10% of r²SCAN's value."}, "rates": {"about": "Each is log₁₀ of a rate in s⁻¹, as ν exp(−E/kT) with that functional's energy. ν is 4.6 THz, the frequency in a sine-shaped well of the limiting hop's r²SCAN height, length and mass. That leaves out the entropy and the number of equivalent hops, which can add two or more decades, and an error of 0.1 eV is 0.75 decades at 400 °C.", "one pair's passages over the highest saddle": {"100 °C": {"r²SCAN": -45.3, "PBEsol": -42.8, "RPBE": -39.6, "optB86b-vdW": -40.8}, "400 °C": {"r²SCAN": -19.5, "PBEsol": -18.1, "RPBE": -16.3, "optB86b-vdW": -17.0}, "800 °C": {"r²SCAN": -7.5, "PBEsol": -6.6, "RPBE": -5.5, "optB86b-vdW": -5.9}}}, "the lowest form, in r²SCAN": {"form": "The guest is on a site of Ru, 0.0 Å from its centre. Empty site: Ru (3.1 Å from the guest).", "guest's nearest atoms' distances, Å": {"Ti": [2.74, 2.74, 2.74, 2.74, 2.75, 2.75, 2.75, 2.75], "Ru": [3.04, 3.06, 3.06, 3.06, 3.06]}, "guest's Bader charge, e": -0.97, "guest's Bader volume, Å³": 22.4, "guest's moment, μB": 0.0, "relaxation volume, Å³": 4.6, "atoms around the guest (x y z from it, Å)": "Ti -1.56 1.56 1.63; Ti 1.56 1.56 1.63; Ti 1.56 -1.56 1.63; Ti -1.56 -1.56 1.63; Ti 1.59 -1.59 -1.58; Ti 1.59 1.59 -1.58; Ti -1.59 -1.59 -1.58; Ti -1.59 1.59 -1.58; Ru 0.00 0.00 -3.04; Ru 0.00 3.06 0.00; Ru 0.00 -3.06 0.00; Ru 3.06 0.00 0.00; Ru -3.06 0.00 0.00"}, "the highest saddle, in r²SCAN": {"on a hop in which": "an atom of Ru moves 3.1 Å", "that atom's nearest atoms' distances, Å": {"Ti": [2.33, 2.33, 2.34, 2.34]}, "guest's nearest atoms' distances, Å": {"Ti": [2.75, 2.75, 2.75, 2.75, 2.78, 2.78, 2.79, 2.79], "Ru": [2.99, 3.04, 3.09, 3.09, 3.1, 3.35]}, "guest's Bader charge, e": -0.84, "guest's Bader volume, Å³": 21.5, "guest's moment, μB": 0.0, "relaxation volume, Å³": 9.4, "atoms around the guest (x y z from it, Å)": "Ti -1.61 -1.61 1.54; Ti -1.61 1.61 1.54; Ti 1.65 -1.55 -1.57; Ti 1.65 1.55 -1.57; Ti -1.58 -1.59 -1.65; Ti -1.58 1.59 -1.65; Ti 1.49 1.77 1.55; Ti 1.49 -1.77 1.55; Ru 0.00 0.00 2.99; Ru -3.04 0.00 -0.05; Ru -0.01 -3.09 -0.05; Ru -0.01 3.09 -0.05; Ru 0.01 0.00 -3.10; Ru 3.00 0.00 1.50"}, "path": {"about": "Energies here are r²SCAN's with the quicker settings, over form A, which is the lowest with the final ones. These hops can be repeated without end, and each round advances the guest by 3.07 Å along [1 0 0] on average.", "forms": {"A": {"energy, eV": 0.0, "form": "The guest is on a site of Ru, 0.0 Å from its centre. Empty site: Ru (3.1 Å from the guest)."}, "B": {"energy, eV": 0.07, "form": "The guest is on a site of Ru, 0.03 Å from its centre. Empty site: Ru (4.3 Å from the guest)."}, "C": {"energy, eV": 1.45, "form": "The guest is on a site of Ru, 0.57 Å from its centre. Empty or shared sites: Ti (2.1 Å from the guest), Ru (3.9 Å from the guest). An atom of Ti (3.2 Å from the guest) lies off the sites, 2.63 Å from an atom of Ti."}, "D": {"energy, eV": 0.55, "form": "The guest is on a site of Ti, 0.17 Å from its centre. Empty or shared site: Ru (2.5 Å from the guest). An atom of Ti (2.8 Å from the guest) stands on a site of Ru."}}, "hops": [{"from": "A", "to": "B", "in which": "an atom of Ru moves 3.1 Å", "top, eV": 4.35}, {"from": "B", "to": "C", "in which": "an atom of Ti moves 1.72 Å", "top, eV": 1.53}, {"from": "C", "to": "D", "in which": "the guest moves 1.91 Å", "top, eV": 1.54}, {"from": "D", "to": "D", "in which": "an atom of Ti moves 2.55 Å and an atom of Ti moves 2.55 Å", "top, eV": 2.46}, {"from": "D", "to": "C", "in which": "the guest moves 1.91 Å", "top, eV": 1.54}, {"from": "C", "to": "B", "in which": "an atom of Ti moves 1.72 Å", "top, eV": 1.53}, {"from": "B", "to": "A", "in which": "an atom of Ru moves 3.1 Å", "top, eV": 4.35}]}, "notes_on_the_results": {"doubts": ["The final run for another saddle fell 0.07 eV into another electronic or magnetic state, and the atoms weren't relaxed again.", "A host atom's hop limits the path, and atoms can take wrong sites well under its top. Cycles with two host atoms on wrong sites weren't tried, so the barrier is an upper bound."]}, "run_times": ["r²SCAN relaxation of the perfect supercell, in our DFT code (108 atoms): 68 s on 16 vCPUs (AMD EPYC).", "r²SCAN single points at the full cutoff, on the fine mesh with a search for lower electronic states, and on the coarse mesh, in our DFT code, 2 runs (107 to 108 atoms): 961 to 1,206 s each on 16 vCPUs (AMD EPYC).", "single points in PBEsol, RPBE, optB86b-vdW, in our DFT code, 2 runs (107 to 108 atoms): 183 to 217 s each on 8 vCPUs (AMD EPYC).", "relaxations of a reference crystal or molecule in each functional, in our DFT code, 8 runs (2 to 4 atoms): 6 to 54 s each on 8 vCPUs (AMD EPYC).", "a search for forms and paths with the learned potential PET-OMat-S 1.0, which only proposes structures (107 atoms): 316 s on 8 vCPUs (AMD EPYC).", "a stretch of the search for the lowest path, which is many r²SCAN relaxations and elastic bands, in our DFT code (107 atoms): 127 s on one H100.", "r²SCAN single points at the full cutoff, on the fine mesh with a search for lower electronic states, and on the coarse mesh, in our DFT code, 5 runs (107 to 108 atoms): 42 to 56 s each on one H100.", "single points in PBEsol, RPBE, optB86b-vdW, in our DFT code, 2 runs (107 to 108 atoms): 13 to 47 s each on one H100.", "a search for single sites' forms with the learned potential PET-OMat-S 1.0, which only proposes structures, 2 runs (107 to 108 atoms): 47 to 382 s each on 4 vCPUs (AMD EPYC).", "r²SCAN relaxations of one site, in our DFT code, 2 runs (107 to 108 atoms): 60 to 113 s each on 8 vCPUs (AMD EPYC, Intel Xeon 6975P-C)."]}